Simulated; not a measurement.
{"formula": "Ba7SnBi2O2", "space_group": "I4/mmm", "property": "orbital make-up of the electronic states", "method": {"name": "r²SCAN+rVV10, with Löwdin's projections of the states", "program": "our DFT code", "known_error": "In our tests on 61 crystals, our DFT code and VASP agreed within 0.05 eV on a centre and 1 point on a share nine times in ten, but another choice of orbitals often changes a share by 10 to 60% of itself, and typically moves a centre by 0.1 eV, or by 0.3 for an early metal's d and 0.7 for a metal's p."}, "notes": ["Our DFT code projects the states on free atoms' orbitals, made orthogonal by Löwdin's method, and our own script averages over energy, so counts and shares are approximate.", "A shell's centre is the mean energy of the middle 80% of its filled states, over all its element's atoms, and its marks are the means around their 10% and 90% points. Its count includes its share of the bonds, so a formally empty shell has one too.", "What a shell has below the lowest energy that is counted, as in the 2s bands of N, O and F, is left out, so its count can be short.", "Energies are from the valence-band top, and states are counted down to −12 eV, or −17 for Ba 5p, Sn 5s and Bi 6s. A shell may have gaps between its marks, so its centre is a mean and needn't be a level. Weight in a distant band can pull a mark far out, and the centre too.", "The shares of the highest filled and the lowest empty state are means over any states that are degenerate with them. Those within 0.3 eV can differ, since a flatter band nearby can outweigh that state.", "The rest of the states lies in shells that aren't named, such as most elements' outer s, or in no orbital, as between the atoms. Most metals' empty p shells aren't projected on, so their neighbours' counts and shares take in part of that weight.", "The empty d shell of Ba is projected on for the shares, and not for the counts.", "The d shell of Ba is wide enough to take in part of the neighbours' states, so its weight in the filled states can be too high.", "These states are calculated without spin–orbit coupling, which would split Ba 5p, Bi 6p and Sn 5p, and could mix or swap the make-up of the band edges.", "The remaining notes are on the crystal's structure and ground state.", "Without spin–orbit coupling, the gap in r²SCAN+rVV10 of a compound of Pb, Bi or Po can be far wider than the real one, as it is in PbTe and Bi₂Te₃."], "values": {"filled_shells": {"Ba 5p": {"electrons_per_atom": 5.9, "centre_eV": -14.17, "lower_mark_eV": -14.6, "upper_mark_eV": -13.6}, "Sn 5s": {"electrons_per_atom": 1.7, "centre_eV": -6.37, "lower_mark_eV": -6.5, "upper_mark_eV": -6.3}, "Sn 5p": {"electrons_per_atom": 4.3, "centre_eV": -0.98, "lower_mark_eV": -1.8, "upper_mark_eV": -0.6}, "Bi 6s": {"electrons_per_atom": 1.8, "centre_eV": -10.21, "lower_mark_eV": -10.4, "upper_mark_eV": -10.2}, "Bi 6p": {"electrons_per_atom": 4.8, "centre_eV": -1.74, "lower_mark_eV": -2.3, "upper_mark_eV": -1.2}, "O 2p": {"electrons_per_atom": 5.3, "centre_eV": -3.71, "lower_mark_eV": -4.3, "upper_mark_eV": -3.0}}, "shares_within_0.3_eV_of_the_valence_band_top_percent": {"Sn 5p": 52, "Ba 5d": 28, "Bi 6p": 15, "the rest": 5}, "shares_within_0.3_eV_of_the_conduction_band_bottom_percent": {"Ba 5d": 88, "Bi 6p": 3, "Sn 5p": 2, "the rest": 6}, "shares_of_the_highest_filled_state_percent": {"Sn 5p": 63, "Bi 6p": 18, "Ba 5d": 14, "the rest": 5}, "shares_of_the_lowest_empty_state_percent": {"Ba 5d": 94, "the rest": 6}}, "structure": {"cell": {"a": 5.357, "c": 29.175}, "sites": [["Ba", "2a", 0, 0, 0], ["Ba", "4e", 0, 0, 0.1987], ["Ba", "8g", 0, 0.5, 0.0937], ["Sn", "2b", 0, 0, 0.5], ["Bi", "4e", 0, 0, 0.3204], ["O", "4e", 0, 0, 0.0955]], "relaxed_in": "r²SCAN+rVV10", "starting_structure": "a calculated one from the Alexandria database"}, "ground_state": {"method": "r²SCAN+rVV10", "program": "our DFT code", "energy_above_hull_meV_per_atom": 6, "magnetic_order": "none"}, "notes_on_the_results": {"notes": ["The highest energy at which Ba 5p holds most of the states is −13.43 eV, and the next band begins 3.05 eV above that."]}, "run_times": {"this_property": ["Our DFT code, r²SCAN+rVV10 single point with density of states, 2 runs (12 atoms, 7×7×7 k-mesh, 11×11×11 k-mesh for the density of states): 48 to 54 s each on 16 vCPUs (AMD EPYC).", "Of these, the runs added for the analysis of the shells (methods run: r²SCAN+rVV10) used 14 vCPU-minutes.", "Of these, the runs added for the analysis of the band edges (methods run: r²SCAN+rVV10) used 13 vCPU-minutes.", "A calculation may also rest on runs that weren't added for it."]}}